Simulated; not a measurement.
{"property": "energy of a planar fault", "host": "TiAl", "host_structure": "L1₀", "fault": "superlattice intrinsic stacking fault on (1 1 1), with a shift of 1/6[1 1 -2]", "condition": "−2% of biaxial strain", "series": ["The superlattice intrinsic stacking fault on (1 1 1), with a shift of 1/6[1 1 -2] in L1₀ TiAl, by biaxial strain"], "definition": "The energy is the excess over the perfect crystal, for each unit of the fault's area. The strain lies in the fault's plane, and the crystal is free along the normal.", "method": "r²SCAN in our DFT code, with plane waves and PAW, in a periodic cell of 20 atoms with no vacuum, and one fault in its 23 Å. Its structure was searched for in the unstrained neutral crystal. The learned potential PET-MAD relaxed 4 shaken starts, and 4 in cells doubled in the plane. r²SCAN relaxed the ideal structure, the potential's lowest and a shake of the best, with the atoms and the cell's third vector free. No atom was added or removed. The best was then shaken and relaxed again with the biaxial strain, so a quite different form that this favours would be missed. The plane waves faded out smoothly about a cutoff of 360 eV, with Gaussian smearing of 0.2 eV, and energies are taken to zero width. It was relaxed on 15×9×2 k-points, and its energy is on 29×17×4. Our DFT code's search for lower electronic states ran on each final structure, and included magnetic ones. PBEsol, RPBE and LDA repeated it as single points on r²SCAN's structures, at 330, 330 and 330 eV. The structures were scaled by 0.994 for PBEsol, 1.012 for RPBE and 0.984 for LDA, which brings the pure host to that functional's own volume. As one of a random few per cent, r²SCAN's single points were repeated in VASP 6.6.1, at 520 eV and from our DFT code's moments, on the coarser mesh and with our DFT code's change to the finer one added. There is no spin–orbit coupling, and no vibration or temperature. Neighbours are listed out to 3.43 Å, or to 1.22 times the nearest one's distance if that is more.", "known_errors": "This method missed its check against measurements. On 15 faults in eight ordered metals the median error was 41% (57 mJ/m²), 13 were too high, seven of them twofold or more, and only 52 of 75 pairs were in the right order. Cells half as long again moved 14 faults' energies by 1.2 mJ/m² (0.5%) on average, and at most by 9 (2.5%). A search with about three times the starts changed none of 19 boundaries drawn at random. A metal's expansion is an estimate, corrected by the finer mesh's stress and a guessed stiffness, and can differ by 0.05 Å from its relaxed structure's. The effect of strain or of carriers hasn't been checked against measurements.", "fault_energy_mJ_per_m2": {"r2SCAN": 211, "PBEsol": 183, "RPBE": 185, "LDA": 187, "r2SCAN in VASP": 210}, "agreement": "The methods agree on the sign. They span 28, or 14% of their mean size.", "at_the_fault_r2SCAN": {"energy_for_each_cell_of_the_plane_meV": 175.5, "area_of_that_cell_ang2": 13.34, "on_the_coarser_mesh_mJ_per_m2": 211, "expansion_along_the_normal_ang": -0.01, "nearest_inequivalent_atoms": [{"element": "Al", "height_ang": -1.17, "neighbours_ang": "2 Al at 2.756, 2 Ti at 2.783, 1 Al at 2.789, 2 Ti at 2.789, 1 Al at 2.813, 2 Ti at 2.843, 2 Ti at 2.856", "bader_charge_e": -0.76}, {"element": "Al", "height_ang": 1.14, "neighbours_ang": "2 Al at 2.756, 2 Ti at 2.783, 1 Al at 2.789, 2 Ti at 2.789, 1 Al at 2.813, 2 Ti at 2.843, 2 Ti at 2.856", "bader_charge_e": -0.76}, {"element": "Ti", "height_ang": 1.17, "neighbours_ang": "2 Ti at 2.756, 2 Al at 2.783, 2 Al at 2.789, 1 Ti at 2.808, 2 Al at 2.814, 1 Ti at 2.836, 2 Al at 2.843", "bader_charge_e": 0.73}, {"element": "Al", "height_ang": 3.47, "neighbours_ang": "2 Al at 2.756, 2 Ti at 2.782, 2 Ti at 2.790, 1 Al at 2.813, 2 Ti at 2.814, 1 Al at 2.828, 2 Ti at 2.837", "bader_charge_e": -0.68}, {"element": "Ti", "height_ang": 3.49, "neighbours_ang": "2 Ti at 2.756, 2 Al at 2.782, 2 Al at 2.790, 1 Ti at 2.794, 1 Ti at 2.808, 2 Al at 2.828, 2 Al at 2.856", "bader_charge_e": 0.72}]}, "perfect_crystal_r2SCAN": {"space_group": "P4/mmm (123)", "unstrained_cell_to_which_the_indices_refer": {"a_ang": 3.977, "b_ang": 3.977, "c_ang": 4.062, "alpha": 90.0, "beta": 90.0, "gamma": 90.0}, "bulk_modulus_at_fixed_shape_and_sites_GPa": 121, "stress_xx_yy_zz_GPa_tension_positive": [-5.9, -6.9, 0.0], "atoms": [{"element": "Ti", "neighbours_ang": "2 Ti at 2.756, 4 Al at 2.786, 2 Ti at 2.820, 4 Al at 2.833", "bader_charge_e": 0.75}, {"element": "Al", "neighbours_ang": "2 Al at 2.756, 4 Ti at 2.786, 2 Al at 2.820, 4 Ti at 2.833", "bader_charge_e": -0.75}]}, "structure_r2SCAN": {"space_group": "P2/m (10)", "cell_ang": [[2.756, 0.0, 0.0], [0.0, 4.842, 0.0], [0.0, 1.878, 23.295]], "atoms_ang": ["Ti 0.001 3.263 1.173", "Al 1.379 0.841 1.172", "Ti 0.001 1.673 3.500", "Al 1.379 4.097 3.505", "Ti 0.001 4.942 5.839", "Al 1.379 2.522 5.826", "Ti 0.001 3.367 8.147", "Al 1.379 0.941 8.172", "Ti 0.001 1.792 10.472", "Al 1.379 4.209 10.503", "Ti 0.001 3.355 12.838", "Al 1.379 5.780 12.808", "Ti 0.001 1.781 15.164", "Al 1.379 4.206 15.139", "Ti 0.001 5.048 17.471", "Al 1.379 2.625 17.484", "Ti 0.001 3.475 19.810", "Al 1.379 5.892 19.805", "Ti 0.001 1.885 22.138", "Al 1.379 4.306 22.138"]}, "notes_on_the_results": {"doubts": ["For 1 of the structures r²SCAN's search found a state with moments on most atoms of an element, of up to 0.4 μB, and up to 0.5 meV an atom lower. The host isn't a magnet, so that was taken as the functional's error, and the state without spin is given."]}, "run_times": ["r²SCAN relaxation of the perfect crystal, in our DFT code (2 atoms): 26 s on 8 vCPUs (AMD EPYC).", "a search of a boundary's structures on the learned potential PET-MAD (20 atoms): 29 s on 16 vCPUs (Intel Xeon).", "r²SCAN relaxation of a fault, with single points of it and of the perfect crystal, in our DFT code (20 atoms): 1,190 s on 16 vCPUs (AMD EPYC).", "r²SCAN relaxation of a fault under its strain or carriers, with single points of it and of the perfect crystal, in our DFT code (20 atoms): 1,620 s on 16 vCPUs (AMD EPYC).", "PBEsol search for the perfect crystal's volume, in our DFT code (2 atoms): 9 s on 8 vCPUs (AMD EPYC).", "PBEsol single points on r²SCAN's structures, in our DFT code (20 atoms): 123 s on 16 vCPUs (AMD EPYC).", "RPBE search for the perfect crystal's volume, in our DFT code (2 atoms): 12 s on 8 vCPUs (AMD EPYC).", "RPBE single points on r²SCAN's structures, in our DFT code (20 atoms): 218 s on 16 vCPUs (Intel Xeon).", "LDA search for the perfect crystal's volume, in our DFT code (2 atoms): 6 s on 8 vCPUs (AMD EPYC).", "LDA single points on r²SCAN's structures, in our DFT code (20 atoms): 227 s on 16 vCPUs (Intel Xeon)."]}